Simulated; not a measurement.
{"formula": "Ba3GdInS6", "space_group": "R-3c", "property": "band gap and magnetic moments under pressure", "method": {"name": "r²SCAN+rVV10, from cells of slightly less and more volume with the shape and atoms relaxed, at 0 K", "program": "dft", "known_error": "In our tests of r²SCAN on nine mostly stiff crystals without moments, the gap's dE/d ln V was on average 1.0 eV from the measured one and its dE/dP 7 meV per GPa, though a soft crystal's error per GPa can be many times that, and those tests say nothing of a magnet's slopes."}, "notes": ["The remaining notes are on the crystal's structure and ground state.", "The gap in r²SCAN+rVV10 is typically 20 to 30% too narrow, by our tests.", "r²SCAN+rVV10 can choose the wrong magnetic order, or give one to a crystal that really has none."], "caution": "Some of these results are doubtful; see the notes after them.", "values": {"gap_slope_with_pressure_meV_per_GPa": 56.0, "gap_slope_with_log_volume_eV": -3.04, "least_direct_gap_slope_with_log_volume_eV": null, "log_moment_slope_with_log_volume": 0.01, "hydrostatic_bulk_modulus_GPa": 54.3}, "structure": {"cell": {"a": 12.107, "c": 13.84}, "sites": [["Ba", "18e", 0.3805, 0, 0.25], ["Gd", "6a", 0, 0, 0.25], ["In", "6b", 0, 0, 0], ["S", "36f", 0.0274, 0.1841, 0.3836]], "relaxed_in": "r²SCAN+rVV10", "starting_structure": "a measured one from the Crystallography Open Database"}, "ground_state": {"method": "r²SCAN+rVV10", "program": "dft", "energy_above_hull_meV_per_atom": 0, "band_gap_eV": 2.85, "magnetic_order": "ferromagnetic", "kind_of_order_is_decided_in_this_method": false}, "notes_on_the_results": {"notes": ["With 2% less and more volume (steps of 0.02 in ln V), and the shape and atoms relaxed, in the same magnetic order, the pressure changes by +1.14 and −1.04 GPa, which is a bulk modulus of 54.3 GPa. Each 1% of volume changes a by 0.37% and c by 0.27%.", "The r²SCAN+rVV10 gap changes by +61 meV when squeezed and by −61 meV when stretched, so dE/d ln V is −3.04 eV and dE/dP is 56.0 meV per GPa.", "The least direct gap changes by +26 meV when squeezed and by −60 meV when stretched. Those make no single slope. The squeezed side alone gives a dE/d ln V of −1.29 eV and the stretched side −2.98, and neither counts as a result.", "The integral of the spin density's size, which is 0.66 μB per atom, changes by −0.02% when squeezed and by +0.02% when stretched, so d ln m/d ln V is 0.01. The net moment doesn't change.", "The remaining notes are on the crystal's structure and ground state.", "The magnetic order is undecided, since the lowest states are too close to rank with confidence."]}, "run_times": {"this_property": ["r²SCAN+rVV10 relaxation in a fixed cell, 5 runs (22 atoms, 80 k-points, spin-polarised): from 21 s (1 step) to 39 s (3 steps) on 16 vCPUs (AMD EPYC), summing to 2.8 min.", "r²SCAN+rVV10 single point with band energies, 3 runs (22 atoms, 80 k-points, bands at 24 k-points, spin-polarised): 27 to 33 s each on 16 vCPUs (AMD EPYC), summing to 89 s.", "Together these used 68 vCPU-minutes."]}}